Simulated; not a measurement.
{"formula": "CaSi2O5", "space_group": "C2/c", "property": "a first look at the mean thermal expansion and, from orthorhombic up, each axis's", "method": {"name": "quasi-harmonic phonons in a learned potential, starting from the crystal as relaxed in r²SCAN", "program": "the learned potential PET-MAD", "settings": {"potential": "PET-MAD"}, "in_general": "The potential, not DFT, relaxes the crystal, whose phonons are calculated with it pulled and pushed. Grüneisen's relation gives the expansion, at the volume of 0 K. A potential's phonons can change erratically with strain. Which axis expands most is often wrong. The potential gives the forces and stresses. Our own scripts relax the crystal and take its compliance and force constants by finite differences, phonopy interpolates those, and the scripts sum over the modes."}, "caution": "Some of these results are doubtful; see the notes after them.", "structure": {"cell": {"a": 6.355, "b": 8.393, "c": 6.561, "beta": 113.35}, "sites": [["Ca", "4e", 0, 0.3286, 0.25], ["Si", "4a", 0, 0, 0], ["Si", "4e", 0, 0.6857, 0.25], ["O", "4e", 0, 0.0593, 0.25], ["O", "8f", 0.0957, 0.2003, 0.6037], ["O", "8f", 0.1977, 0.4332, 0.9129]], "relaxed_in": "r²SCAN", "starting_structure": "a guess that was made from an entry of the Crystallography Open Database, and that a learned potential may have relaxed"}, "values": {"mean_linear_thermal_expansion_at_300_K_by_a_learned_potential_in_10⁻⁶/K": null, "mean_linear_thermal_expansion_from_300_to_1000_K_by_a_learned_potential_in_10⁻⁶/K": null, "mean_Grüneisen_parameter_at_300_K_by_a_learned_potential": null, "thermal_pressure_coefficient_at_300_K_by_a_learned_potential_in_MPa/K": null, "Reuss_bulk_modulus_at_300_K_by_a_learned_potential_in_GPa": null, "heat_capacity_at_constant_pressure_at_300_K_by_a_learned_potential_in_J/(K·mol_of_atoms)": null, "thermal_expansion_along_a_at_300_K_by_a_learned_potential_in_10⁻⁶/K": null, "thermal_expansion_along_b_at_300_K_by_a_learned_potential_in_10⁻⁶/K": null, "thermal_expansion_along_c_at_300_K_by_a_learned_potential_in_10⁻⁶/K": null}, "notes_on_the_results": {"notes": ["Thermal expansion, quasi-harmonic to first order, in the learned potential PET-MAD, which learned r²SCAN: not settled, since on a structure that the potential relaxed and DFT didn't, the crystal's phonons, averaged over its pulls and pushes, have an imaginary mode of 49i cm⁻¹ at q = (0, 0.42, 0.05), which has 41% of its kinetic energy on O. It may be unstable, or turn so under a slight strain, but a potential can also invent such a mode. Here q is in the reciprocal axes of the conventional cell."]}, "run_times": {"this_calculation": ["The learned potential PET-MAD, relaxation (16 atoms): 12 s on 4 vCPUs (AMD EPYC).", "The learned potential PET-MAD, relaxation, and quasi-harmonic phonons in supercells (16-atom unit cell): 85 s on 4 vCPUs (AMD EPYC).", "Together these used 6.5 vCPU-minutes."]}}